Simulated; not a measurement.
{"formula": "Sc3ZrSi8", "space_group": "Pmm2", "property": "optical response and colour of a metal", "method": {"name": "r²SCAN", "program": "dft", "known_error": "In our tests on 21 metals, its reflectance near 633 nm missed the measured one by 4 percentage points in the median, but by 19 to 28 in copper, TiN and AuAl₂, and in an earlier test by 38 in VN."}, "notes": ["The spectrum is that of independent particles, without local fields or spin–orbit coupling. The free electrons' damping isn't calculated, but taken as 0.1 eV. The transitions between bands are smeared by 0.1 eV, and their lifetimes, which would smooth peaks and dips, are left out.", "A reflectance is a flat surface's at normal incidence, and the colour is that of its mirror reflection in daylight. They and ε are means over polarisations. The film is free-standing and has that mean ε, and the sunlight is AM1.5G. The sphere is far smaller than the wavelength, and a value for a range is a mean over photon energy.", "The lowest plasmon is taken as the first energy at which ε₁ rises through zero with an ε₂ under 2, or under 5 if that zero is sharp. The strongest peak of energy loss can lie far higher. Over 8 eV ε₁ often grazes zero, so the plasmon can be many eV wide, and another zero could have counted. Its energy hasn't been tested against measurement."], "structure": {"cell": {"a": 3.667, "b": 3.721, "c": 14.773}, "sites": [["Sc", "1a", 0, 0, 0], ["Sc", "1b", 0, 0.5, 0.5008], ["Sc", "1c", 0.5, 0, 0.2081], ["Zr", "1d", 0.5, 0.5, 0.7081], ["Si", "1a", 0, 0, 0.3541], ["Si", "1a", 0, 0, 0.653], ["Si", "1b", 0, 0.5, 0.1543], ["Si", "1b", 0, 0.5, 0.8543], ["Si", "1c", 0.5, 0, 0.5502], ["Si", "1c", 0.5, 0, 0.8535], ["Si", "1d", 0.5, 0.5, 0.0547], ["Si", "1d", 0.5, 0.5, 0.3544]], "relaxed_in": "r²SCAN", "starting_structure": "a calculated one, made by putting other elements into a structure from the Materials Project or the Crystallography Open Database and relaxing it with the learned potential PET-OMat"}, "values": {"unscreened_plasma_energy_of_free_electrons_eV": 4.5, "least_unscreened_plasma_energy_over_polarisations_eV": 2.63, "polarisation_of_plasmon_and_onset": "along a", "lowest_plasmon_eV": 17.42, "interband_onset_eV": null, "reflectance_percent": {"450 nm": 48, "550 nm": 53, "633 nm": 56, "650 nm": 56}, "permittivity_at_633_nm": {"ε1": 1.6, "ε2": 23}, "interband_ε2": {"0.5 eV": 50, "0.75 eV": 34, "1 eV": 26, "1.25 eV": 24, "1.5 eV": 23, "2 eV": 23, "3 eV": 17, "5 eV": 12}, "colour_CIELAB": {"L*": 78, "a*": 1, "b*": 5, "C*": 5}, "sunlight_absorbed_by_an_opaque_piece_percent": 43, "daylight_through_a_10_nm_film_percent": 22, "width_of_hyperbolic_range_eV": 0.0, "absorption_of_a_small_sphere_in_water_um2_per_um3": {"400 to 700 nm": 13, "700 to 1350 nm": 5.2}, "mean_interband_ε2_from_800_to_2500_nm": 29}, "ground_state": {"method": "r²SCAN", "program": "dft", "energy_above_hull_meV_per_atom": 49, "magnetic_order": "none"}, "notes_on_the_results": {"notes": ["The free electrons' plasma energy is 4.50 eV (5.3 along a, 5.1 along b and 2.6 along c). The plasmon is given for light polarised along a, where the crystal conducts best. That polarisation's ε₁ first rises through zero at 2.40 eV, but with an ε₂ of 16 that is too damped to count as a plasmon. The lowest zero that is sharp, or has little loss, is the plasmon at 17.42 eV.", "For light polarised along a, the ε₂ of the transitions between bands is already over 1 at 0.3 eV, the lowest energy that is looked at, so no onset is given. A clear window, in which it stays under 1 just above the plasmon, is looked for only where the plasmon lies under 5 eV.", "At 633 nm, by axis, ε is −2.0 + 21i along a, −0.77 + 24i along b and 7.4 + 25i along c. Depending on the polarisation, it reflects 56% along a, 57% along b and 54% along c, a contrast of 3 points.", "The absorption of a small sphere of it in water has no strong, clear peak between 0.5 and 5 eV, but rises to 42 μm² per μm³ by 5 eV. The sphere's plasmon needs ε₁ near −3.5 and a small ε₂.", "From 0.94 eV to 2.49 eV, ε₁ is negative for one polarisation and positive for another, and that is the widest of several such stretches. But to count as hyperbolic it has to be larger in size than ε₂ in both, and no such range is 0.05 eV wide. Within that stretch it comes nearest at 1.17 eV, where ε is −4.6 + 31i along a, −4.2 + 20i along b and 5.6 + 27i along c."]}, "run_times": {"this_property": ["r²SCAN single point with independent-particle optics (12 atoms, 288 k-points, 121 bands, k·p interpolation between the k-points): 2.4 min on 4 vCPUs (AMD EPYC)."]}}